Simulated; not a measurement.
{"formula": "Ag2GeTeS2", "space_group": "Imm2", "property": "phonon spectrum", "method": {"name": "harmonic phonons by finite displacements in r²SCAN+rVV10", "program": "Our DFT code for the forces and phonopy 4.13 for the interpolation, with our own scripts for the force constants and sums", "known_error": "In our tests of r²SCAN, 11 of 136 crystals with a measured structure had an imaginary mode, and in 7 crystals whose lowest mode was at 20i to 73i cm⁻¹, VASP's lay within 9 cm⁻¹ of it."}, "notes": ["The force constants are from frozen waves at 5 distinct wavevectors, on a superlattice that is at least 8 Å across.", "The LO–TO splitting is from Born charges and ε∞ found by perturbation theory in our DFT code with r²SCAN.", "The optical frequencies at Γ are without the shift of the longitudinal modes.", "The zone's boundary is listed only where a wave doubles the cell.", "The dispersion's lines are in the reciprocal axes of the conventional cell, and run from Γ up to the wave that doubles the primitive cell. A point with * is interpolated, which is least sure for the lowest branches, and can make a real mode imaginary. At ζ = 0 the longitudinal modes have their shift for that direction. On a superlattice under 10 Å across, a low mode with * can be off by half or more, as one was in our test of HfVGe.", "A negative frequency is an imaginary one.", "Wavevectors q are in the reciprocal axes of the conventional cell.", "The values leave out spin–orbit coupling.", "The remaining notes are on the crystal's structure and ground state.", "The ground state's two gaps alone don't show whether spin–orbit coupling has inverted the bands.", "r²SCAN+rVV10 puts Cu's and Ag's filled d levels too high, so such a compound's gap is typically 0.6 to 1.1 eV too narrow, and can close."], "caution": "Some of these results are doubtful; see the notes after them.", "values": {"has_imaginary_modes": true, "most_imaginary_frequency_cm-1": -8, "most_imaginary_at": "q = (1/2, 1/2, 0)", "highest_frequency_cm-1": 419, "optical_frequencies_at_gamma_cm-1": [25, 45, 55, 59, 98, 102, 147, 179, 204, 212, 219, 230, 246, 376, 399], "highest_longitudinal_frequency_at_gamma_cm-1": 419, "frequencies_at_zone_boundary_cm-1": {"q = (1/2, 1/2, 0)": [-8, 25, 43, 52, 62, 70, 106, 112, 118, 135, 176, 201, 224, 245, 261, 271, 366, 403], "q = (0, 0, 1)": [16, 29, 34, 43, 46, 48, 87, 103, 104, 129, 180, 207, 213, 229, 231, 241, 376, 418], "q = (1/2, 0, 1/2)": [23, 28, 30, 50, 66, 70, 102, 112, 116, 131, 179, 205, 228, 243, 263, 265, 364, 402], "q = (0, 1/2, 1/2)": [23, 27, 28, 38, 55, 58, 80, 94, 113, 140, 177, 200, 218, 221, 227, 252, 383, 409]}, "dispersion_cm-1": {"(ζ, 0, 0)": {"ζ = 0": [0, 0, 0, 25, 45, 55, 59, 98, 102, 147, 190, 204, 219, 230, 231, 246, 376, 399], "ζ = 1/12*": [-6, 5, 24, 25, 48, 56, 62, 99, 103, 146, 191, 203, 219, 233, 233, 246, 375, 399], "ζ = 1/4*": [5, 15, 30, 52, 57, 57, 84, 103, 108, 144, 190, 197, 221, 243, 249, 251, 370, 401], "ζ = 1/2*": [9, 30, 37, 52, 65, 68, 105, 113, 116, 138, 175, 200, 228, 243, 264, 269, 364, 405], "ζ = 3/4*": [18, 25, 32, 39, 58, 73, 94, 107, 114, 129, 191, 195, 231, 239, 240, 252, 368, 411], "ζ = 1": [16, 29, 34, 43, 46, 48, 87, 103, 104, 129, 180, 207, 213, 229, 231, 241, 376, 418]}, "(0, ζ, 0)": {"ζ = 0": [0, 0, 0, 25, 48, 55, 59, 98, 106, 147, 179, 204, 212, 224, 230, 246, 376, 419], "ζ = 1/12*": [-2, 4, 11, 25, 48, 55, 59, 98, 106, 147, 179, 205, 212, 223, 230, 246, 376, 419], "ζ = 1/4*": [12, 18, 24, 26, 46, 54, 60, 98, 106, 145, 179, 205, 212, 223, 230, 246, 377, 418], "ζ = 1/2*": [17, 26, 34, 36, 46, 52, 67, 98, 106, 139, 179, 207, 212, 223, 230, 246, 378, 417], "ζ = 3/4*": [16, 32, 32, 42, 47, 49, 81, 100, 105, 132, 179, 208, 213, 227, 230, 243, 377, 418], "ζ = 1": [16, 29, 34, 43, 46, 48, 87, 103, 104, 129, 180, 207, 213, 229, 231, 241, 376, 418]}, "(0, 0, ζ)": {"ζ = 0": [0, 0, 0, 25, 45, 55, 59, 100, 102, 147, 179, 204, 212, 219, 230, 257, 386, 399], "ζ = 1/4*": [14, 19, 27, 42, 50, 56, 57, 99, 104, 147, 177, 201, 217, 220, 227, 257, 385, 402], "ζ = 1/2*": [19, 26, 31, 47, 49, 55, 78, 96, 110, 143, 177, 198, 222, 224, 225, 252, 381, 409], "ζ = 3/4*": [18, 29, 33, 40, 44, 51, 86, 103, 110, 134, 178, 203, 216, 228, 230, 244, 378, 415], "ζ = 1": [16, 29, 34, 43, 46, 48, 87, 103, 104, 129, 180, 207, 213, 229, 231, 241, 376, 418]}}, "density_of_states": {"bin_width_cm-1": 25, "percent_of_modes": [7, 15, 12, 5, 11, 6, 0, 9, 8, 11, 6, 0, 0, 0, 4, 2, 6], "percent_imaginary": 0.2}, "mean_frequency_cm-1": null, "zero_point_energy_meV_per_atom": null, "vibrational_entropy_J_per_K_mol_atoms": null, "isochoric_heat_capacity_J_per_K_mol_atoms": null}, "structure": {"cell": {"a": 4.113, "b": 11.946, "c": 6.062}, "sites": [["Ag", "4d", 0, 0.3204, 0], ["Ge", "2a", 0, 0, 0.0779], ["Te", "2b", 0, 0.5, 0.3006], ["S", "4d", 0, 0.1576, 0.2643]], "relaxed_in": "r²SCAN+rVV10", "starting_structure": "a calculated one, made by putting other elements into a structure from the Materials Project or the Crystallography Open Database and relaxing it with the learned potential PET-OMat"}, "ground_state": {"method": "r²SCAN+rVV10", "program": "our DFT code", "energy_above_hull_meV_per_atom": 37, "magnetic_order": "none"}, "notes_on_the_results": {"notes": ["There are imaginary modes at 1 of the 5 wavevectors that were calculated. The lowest calculated mode is 8i cm⁻¹ at q = (1/2, 1/2, 0). It has 71% of its kinetic energy on Ag and 25% on Te. Ag moves furthest. So the crystal would probably distort at 0 K, unless zero-point motion prevents it. Heat can make such a structure stable, which harmonic phonons can't show.", "The sums over the modes don't count as values, since they need every mode to be real. With every imaginary mode, which is 0.2% of all, taken as a real one of the same size, the sums over the zone give a mean frequency of 156 cm⁻¹, a zero-point energy of 29.0 meV per atom, and at 298 K an entropy of 41.6 and a heat capacity of 23.3 J/(K·mol of atoms). The lowest gap in the spectrum runs from 118 to 128 cm⁻¹."]}, "run_times": {"this_property": ["Our DFT code, r²SCAN+rVV10 single point (6 atoms, 384 k-points): 89 s on 4 vCPUs (Intel Xeon).", "Our DFT code, r²SCAN+rVV10 single point, 49 runs: from 29 s (6 atoms, 384 k-points) to 2.2 min (12 atoms, 192 k-points) on 16 vCPUs, summing to 58 min.", "Our DFT code, r²SCAN DFPT permittivity and Born charges with their ground state (6 atoms, 240 k-points, 768-point k-mesh for the field's response in a reduced basis): 5.1 min on 16 vCPUs (AMD EPYC).", "phonopy, phonon spectrum and thermal properties from given force constants (6 atoms): 2 s on 4 vCPUs (AMD EPYC).", "phonopy, phonon density of states from given force constants (6 atoms): 2 s on 4 vCPUs (AMD EPYC).", "phonopy, phonon dispersion from given force constants (6 atoms): 1 s on 4 vCPUs (AMD EPYC).", "Together these used 17 vCPU-hours."]}}